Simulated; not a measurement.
{"formula": "CsMn3O6", "space_group": "C2/m", "property": "relaxed structure and formation energy", "method": {"name": "r²SCAN+U (U = 1.7 eV on Mn)", "program": "dft", "known_error": "On oxides and halides with a U in our tests, it missed measured formation enthalpies by 0.03 eV per atom and volumes by 1% on average. Its competing phases and elements may have used any of our builds. Put on one zero, their energies agreed within 0.13 meV per atom in nine of ten, but about one magnetic run in fifty ended in another state."}, "notes": ["A learned potential took the relaxation's first steps, and DFT finished it. No distortion of lower symmetry was looked for, except any that an order of spins or orbitals brings, so the crystal may be unstable against one.", "The hull is built from a list of measured and predicted phases of these elements, in the same method. Most of those were relaxed by a learned potential and then loosely by DFT, which in a few left the potential's cell as it was.", "The energies of the metals with a U, and of O₂, F₂ and Cl₂, each have a shift that is fitted to measured formation enthalpies.", "A label such as Mn1 counts that element's sites, in the structure's order.", "The formation energy is relative to bcc Cs, Mn's fitted energy and O₂'s fitted energy.", "Its gap is called direct or indirect in the zone of the magnetic cell, which is twice as large as the crystal's primitive cell and folds its bands.", "In our tests on oxides, the gap in r²SCAN with a U missed measured ones by 0.5 eV on average, and was about as often too wide as too narrow.", "r²SCAN+U can choose the wrong magnetic order, or give one to a crystal that really has none."], "caution": "Some of these results are doubtful; see the notes after them.", "values": {"formation_energy_eV_per_atom": -1.968, "energy_above_hull_meV_per_atom": 0, "band_gap_eV": 0.96, "gap_is_direct": false, "least_direct_gap_eV": 1.08, "density_g_per_cm3": 4.21, "volume_Å3_per_atom": 15.51, "magnetic_order": "antiferromagnetic", "kind_of_order_is_decided_in_this_method": true, "net_moment_μB_per_formula_unit": 0.0, "dimensions_of_bonding": 3, "is_polar": false, "nearest_neighbours_Å": {"Mn–O": 1.9, "Cs–O": 3.08}, "neighbours": {"Cs": "6 O (2 at 3.08 and 4 at 3.09 Å)", "Mn1": "6 O (2 at 1.91 and 4 at 2.06 Å) [MnO₆ octahedron, angles 81 to 99°]", "Mn2": "6 O (4 at 1.90 and 2 at 1.95 Å) [MnO₆ octahedron, angles 80 to 98°]", "O1": "3 Mn (1 at 1.91 and 2 at 1.95 Å) and 1 Cs at 3.08 Å", "O2": "3 Mn (2 at 1.90 and 1 at 2.06 Å) and 1 Cs at 3.09 Å"}, "shortest_distances_of_other_pairs_Å": {"Mn–Mn": 2.86, "Cs–Mn": 3.91}, "lowest_mixture_of_other_formulas": [{"formula": "CsMn2O4", "space_group": "Pmmn", "share_of_atoms": 0.525, "formation_energy_eV_per_atom": -1.985, "structure_is_by_analogy": true}, {"formula": "CsMn6O12", "space_group": "C2/m", "share_of_atoms": 0.475, "formation_energy_eV_per_atom": -1.931, "structure_is_by_analogy": true}], "energy_above_that_mixture_meV_per_atom": -9}, "structure": {"cell": {"a": 4.96, "b": 8.817, "c": 7.288, "beta": 103.25}, "sites": [["Cs", "2a", 0, 0, 0], ["Mn", "2d", 0, 0.5, 0.5], ["Mn", "4h", 0, 0.1687, 0.5], ["O", "4i", 0.2102, 0, 0.6339], ["O", "8j", 0.2238, 0.3221, 0.6415]], "relaxed_in": "r²SCAN+U (U = 1.7 eV on Mn)", "before_relaxation": {"source": "a calculated one, made by putting other elements into a structure from the Materials Project or the Crystallography Open Database and relaxing it with the learned potential PET-OMat", "space_group": "C2/m", "cell": {"a": 5.059, "b": 9.03, "c": 7.35, "beta": 102.63}, "sites": [["Cs", "2a", 0, 0, 0], ["Mn", "2d", 0, 0.5, 0.5], ["Mn", "4h", 0, 0.1695, 0.5], ["O", "4i", 0.2084, 0, 0.6315], ["O", "8j", 0.2227, 0.3205, 0.6426]]}}, "notes_on_the_results": {"notes": ["Through its 6 O, each Mn shares edges with 6 Mn. That count leaves out Cs.", "Another structure of this formula, one built by analogy in space group C2, lies 3 meV per atom below the crystal, which counts as a tie, and has nearly the same volume.", "Occupations of the d shells' natural orbitals, out of 1 for each spin, with U = 1.7 eV on Mn: Mn1, majority 1.00, 0.99 × 2, 0.97, 0.47 and minority 0.24, 0.18, 0.07 × 2, 0.06; Mn2, majority 0.99 × 3, 0.50, 0.48 and minority 0.33 × 2, 0.13 × 2, 0.12.", "The electrons with a U may settle in several states, and this is the lowest that a search found in this cell."]}, "run_times": {"relaxation_and_ground_state": ["r²SCAN+U single point (10 atoms, 75 k-points, spin-polarised): 6 s on 16 vCPUs (AMD EPYC).", "r²SCAN+U single point, 23 runs (spin-polarised): from 5 s (10 atoms, 75 k-points) to 34 s (20 atoms, 120 k-points) on 4 vCPUs, summing to 5.8 min.", "r²SCAN+U search for the lowest filling of the orbitals, 2 runs (spin-polarised, light settings): 7 s (20 atoms, 9 k-points) and 13 s (10 atoms, 18 k-points) on 4 vCPUs (Intel Xeon).", "r²SCAN+U relaxation, 3 runs (spin-polarised): from 42 s (10 atoms, 120 k-points, 8 steps) to 62 s (20 atoms, 32 k-points, 8 steps) on 4 vCPUs (Intel Xeon), summing to 2.6 min.", "r²SCAN+U single point with band energies, 2 runs (20 atoms, 120 k-points, spin-polarised): 4 s (bands at 72 k-points) and 4 s (bands at 115 k-points) on one H100 GPU.", "Together these used 37 vCPU-minutes and 7 s of an H100."]}}